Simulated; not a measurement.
{"formula": "DyPd2Si2", "space_group": "I4/mmm", "property": "optical response and colour of a metal", "method": {"name": "r²SCAN", "program": "our DFT code", "known_error": "In our tests on 21 metals, its reflectance near 633 nm missed the measured one by 4 percentage points in the median, but by 19 to 28 in copper, TiN and AuAl₂, and in an earlier test by 38 in VN."}, "notes": ["The spectrum is that of independent particles, without local fields or spin–orbit coupling. The free electrons' damping isn't calculated, but taken as 0.1 eV. The transitions between bands are smeared by 0.1 eV, and their lifetimes, which would smooth peaks and dips, are left out.", "A reflectance is a flat surface's at normal incidence, and the colour is that of its mirror reflection in daylight. They and ε are means over polarisations. The film is free-standing and has that mean ε, and the sunlight is AM1.5G. The sphere is far smaller than the wavelength, and a value for a range is a mean over photon energy.", "The lowest plasmon is taken as the first energy at which ε₁ rises through zero with an ε₂ under 2, or under 5 if that zero is sharp. The strongest peak of energy loss can lie far higher. Over 8 eV ε₁ often grazes zero, so the plasmon can be many eV wide, and another zero could have counted. Its energy hasn't been tested against measurement."], "caution": "The crystal's structure or ground state is in some doubt; see the notes after the results.", "structure": {"cell": {"a": 4.129, "c": 9.902}, "sites": [["Dy", "2a", 0, 0, 0], ["Pd", "4d", 0, 0.5, 0.25], ["Si", "4e", 0, 0, 0.3831]], "relaxed_in": "r²SCAN", "starting_structure": "a calculated one from the Materials Project"}, "values": {"unscreened_plasma_energy_of_free_electrons_eV": 5.61, "least_unscreened_plasma_energy_over_polarisations_eV": 4.79, "polarisation_of_plasmon_and_onset": "along c", "lowest_plasmon_eV": 15.3, "interband_onset_eV": null, "reflectance_percent": {"450 nm": 42, "550 nm": 52, "633 nm": 59, "650 nm": 59}, "permittivity_at_633_nm": {"ε1": -5.5, "ε2": 12}, "interband_ε2": {"0.5 eV": 35, "0.75 eV": 36, "1 eV": 30, "1.25 eV": 20, "1.5 eV": 14, "2 eV": 11, "3 eV": 7.5, "5 eV": 6.9}, "plasmonic_quality_−ε1/ε2_at_633_nm": 0.46, "colour_CIELAB": {"L*": 77, "a*": 3, "b*": 12, "C*": 12}, "sunlight_absorbed_by_an_opaque_piece_percent": 39, "daylight_through_a_10_nm_film_percent": 43, "width_of_hyperbolic_range_eV": 0.0, "absorption_of_a_small_sphere_in_water_um2_per_um3": {"400 to 700 nm": 27, "700 to 1350 nm": 5.8}, "mean_interband_ε2_from_800_to_2500_nm": 27}, "ground_state": {"method": "r²SCAN", "program": "our DFT code", "energy_above_hull_meV_per_atom": 0, "magnetic_order_without_4f_moments": "none"}, "notes_on_the_results": {"notes": ["Our DFT code found the electrons' ground state again for the spectrum, with its own PAW datasets, at the structure that an earlier build had relaxed. The spectrum's ε₁ includes, at each photon energy, the part from the empty bands above those that are summed, and from the atoms' cores where their datasets allow that.", "The free electrons' plasma energy is 5.61 eV (4.8 across c and 7.0 along c). The plasmon is given for light polarised along c, where the crystal conducts best. That polarisation's ε₁ first rises through zero at 2.98 eV, but with an ε₂ of 4.1 that is too damped to count as a plasmon. With such a loss a zero counts only if its width is under a fifth of its energy, and this one's width is 1.14 eV. The lowest zero that is sharp, or has little loss, is the plasmon at 15.30 eV.", "Up to 8 eV, the mean ε₂ of the transitions between bands has a local peak of 8.1 at 5.9 eV. For light polarised along c, the ε₂ of the transitions between bands is already over 1 at 0.3 eV, the lowest energy that is looked at, so no onset is given. A clear window, in which it stays under 1 just above the plasmon, is looked for only where the plasmon lies under 5 eV.", "At 633 nm, by axis, ε is −2.8 + 14i across c and −11 + 8.2i along c. Depending on the polarisation, it reflects 52% across c and 73% along c, a contrast of 21 points.", "Between 0.5 and 5 eV, a small sphere of it in water absorbs with its most prominent peak at 2.73 eV, where its cross-section for each volume is 37 μm² per μm³ and ε is −2.2 + 4.1i for the polarisation that absorbs most. By 5 eV that cross-section has risen further, to 54. The sphere's plasmon needs ε₁ near −3.5 and a small ε₂.", "From 7.25 eV to 8 eV, the highest that is looked at, ε₁ is negative for one polarisation and positive for another, and that is the widest of several such stretches. But to count as hyperbolic it has to be larger in size than ε₂ in both, and no such range is 0.05 eV wide. Within that stretch it comes nearest at 7.88 eV, where ε is 0.47 + 5.3i across c and −1.4 + 6.0i along c.", "The 4f electrons of Dy are held in the core, so their absorption is missing.", "ε₁ only grazes zero at the plasmon of 15.30 eV, so a small change in ε₁ would remove that crossing. At energies just above the plasmon it stays under 0.02, and it turns negative again at 15.54 eV. Its widest positive stretch after that is from 16.12 eV to the spectrum's end, at 24.00 eV.", "The remaining notes are on the crystal's structure and ground state.", "Learned potentials relaxed some other structures of this formula and put them higher, and DFT didn't calculate them, so one may still be lower.", "Dy is calculated as trivalent, with its 4f electrons held in the core, so their moment and levels are left out. For the structure and ground state, its PAW file is pslibrary's, regenerated with an added f projector that was set by agreement with VASP."]}, "run_times": {"this_property": ["Our DFT code, r²SCAN single point with independent-particle optics (5 atoms, 864 k-points, 42 empty bands, k·p interpolation between the k-points): 21 s on 16 vCPUs (Intel Xeon)."]}}